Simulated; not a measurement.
{"formula": "ZrV3C", "space_group": "Pnma", "property": "orbital make-up of the electronic states", "method": {"name": "r²SCAN, with Löwdin's projections of the states", "program": "our DFT code", "known_error": "In our tests on 61 crystals, our DFT code and VASP agreed within 0.05 eV on a centre and 1 point on a share nine times in ten, but another choice of orbitals often changes a share by 10 to 60% of itself, and typically moves a centre by 0.1 eV, or by 0.3 for an early metal's d and 0.7 for a metal's p."}, "notes": ["Our DFT code projects the states on free atoms' orbitals, made orthogonal by Löwdin's method, and our own script averages over energy, so counts and shares are approximate.", "A shell's centre is the mean energy of the middle 80% of its filled states, over all its element's atoms, and its marks are the means around their 10% and 90% points. Its count includes its share of the bonds, so a formally empty shell has one too.", "Energies are from the Fermi level, and states are counted down to −17 eV. A shell may have gaps between its marks, so its centre is a mean and needn't be a level. Weight in a distant band can pull a mark far out, and the centre too.", "Densities of states are of both spins, and are converged to about 5%, except beside narrow peaks and in dips. Those at the Fermi level are averaged over about 0.1 eV, so beside a steep edge they take in its tail.", "The rest of the states lies in shells that aren't named, such as most elements' outer s, or in no orbital, as between the atoms. Most metals' empty p shells aren't projected on, so their neighbours' counts and shares take in part of that weight."], "values": {"filled_shells": {"Zr 4d": {"electrons_per_atom": 3.1, "centre_eV": -1.64, "lower_mark_eV": -4.6, "upper_mark_eV": -0.3}, "V 3d": {"electrons_per_atom": 3.9, "centre_eV": -1.52, "lower_mark_eV": -4.0, "upper_mark_eV": -0.3}, "C 2p": {"electrons_per_atom": 3.4, "centre_eV": -3.91, "lower_mark_eV": -5.2, "upper_mark_eV": -1.6}}, "states_at_the_fermi_level_per_eV_per_atom": 0.85, "mean_states_per_eV_per_atom_in_ranges_from_the_fermi_level": {"−1.5 to 0 eV": 1.28, "−0.3 to 0 eV": 1.08, "0 to 0.3 eV": 0.69, "0 to 1.5 eV": 0.55}, "shares_at_the_fermi_level_percent": {"V 3d": 66, "Zr 4d": 19, "C 2p": 4, "the rest": 11}, "states_at_the_fermi_level_per_eV_per_atom_of_its_element": {"Zr 4d": 0.8, "V 3d": 0.94, "C 2p": 0.15}}, "structure": {"cell": {"a": 7.886, "b": 3.121, "c": 10.569}, "sites": [["Zr", "4c", 0.1763, 0.25, 0.018], ["V", "4c", 0.0475, 0.25, 0.4189], ["V", "4c", 0.3476, 0.25, 0.2771], ["V", "4c", 0.3981, 0.25, 0.7361], ["C", "4c", 0.1346, 0.25, 0.633]], "relaxed_in": "r²SCAN", "starting_structure": "a calculated one from the Alexandria database"}, "ground_state": {"method": "r²SCAN", "program": "our DFT code", "energy_above_hull_meV_per_atom": 100, "magnetic_order": "none"}, "notes_on_the_results": {"notes": ["Within 1.5 eV of the Fermi level the density of states, per eV and atom and averaged over about 0.1 eV, is highest (1.60) at −1.00 eV. It stays above half of that from −1.43 to +0.03 eV. Within 1.5 eV of the Fermi level it is lowest (0.34) at +0.75 eV."]}, "run_times": {"this_property": ["Our DFT code, r²SCAN single point with density of states (20 atoms, 220 k-points, 1,323-point k-mesh for the density of states): 51 s on 16 vCPUs (AMD EPYC)."]}}